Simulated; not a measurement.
{"formula": "C13H12Cl3N3Zn", "space_group": "P-1", "property": "effective masses", "method": {"name": "r²SCAN+rVV10 without spin–orbit coupling or phonons, as the bare bands' conductivity masses, averaged over each edge's carriers at 300 K", "program": "The DFT code and BoltzTraP2 26.3.1"}, "notes": ["A carrier's mass is the harmonic mean over directions.", "The distance to the next band is the least at one k-point, among the states within 0.1 eV of the edge.", "A density-of-states mass gives the effective density of states at 300 K, and can lie under the conductivity mass where a band isn't parabolic.", "Values are capped at 50 mₑ. A heavier mass is only rough, and the interpolation's noise can make it far too light.", "Coordinates of k are in the reciprocal axes of the conventional cell."], "caution": "The crystal's structure or ground state is in some doubt; see the notes after the results.", "values": {"electron_mass_mₑ": 15, "electron_masses_by_direction_mₑ": {"at 2° from a": 5.4, "at 3° from the normal to the ac plane": "over 50", "normal to the ab plane": "over 50"}, "electron_density_of_states_mass_mₑ": 10, "effective_density_of_conduction_states_at_300_K_per_cm3": 8.1e+20, "conduction_bottom_at": "zone-boundary point k = (0, 0.5, 0.5)", "distance_to_the_next_conduction_band_eV": 0.11, "hole_mass_mₑ": 34, "hole_masses_by_direction_mₑ": {"at 2° from a": 12, "at 10° from the normal to the ac plane": "over 50", "at 11° from the normal to the ab plane": "over 50"}, "hole_density_of_states_mass_mₑ": 12, "effective_density_of_valence_states_at_300_K_per_cm3": 1.1e+21, "valence_top_at": "zone-boundary point k = (0, 0.5, 0)", "distance_to_the_next_valence_band_eV": 0.15}, "structure": {"cell": {"a": 6.56, "b": 9.527, "c": 12.057, "alpha": 85.92, "beta": 75.62, "gamma": 75.28}, "sites": [["N", "2i", 0.1965, 0.3267, 0.2871], ["N", "2i", 0.2481, 0.9541, 0.6324], ["N", "2i", 0.2361, 0.6231, 0.9521], ["H", "2i", 0.1664, 0.575, 0.1735], ["H", "2i", 0.2069, 0.2278, 0.3249], ["H", "2i", 0.1934, 0.7114, 0.0045], ["H", "2i", 0.206, 0.8781, 0.8515], ["H", "2i", 0.1439, 0.4149, 0.338], ["H", "2i", 0.2764, 0.9535, 0.545], ["H", "2i", 0.3067, 0.1094, 0.1441], ["H", "2i", 0.3303, 0.7133, 0.5124], ["H", "2i", 0.3607, 0.9995, 0.6516], ["H", "2i", 0.3754, 0.1312, 0.9346], ["H", "2i", 0.388, 0.2917, 0.759], ["H", "2i", 0.3781, 0.4621, 0.5891], ["Zn", "2i", 0.0373, 0.8849, 0.3114], ["C", "2i", 0.2138, 0.4786, 0.1214], ["C", "2i", 0.2471, 0.7876, 0.7938], ["C", "2i", 0.2338, 0.3414, 0.1731], ["C", "2i", 0.2537, 0.4905, 0.0033], ["C", "2i", 0.2716, 0.8097, 0.6775], ["C", "2i", 0.2692, 0.6461, 0.8374], ["C", "2i", 0.2951, 0.2149, 0.1027], ["C", "2i", 0.3184, 0.6921, 0.6029], ["C", "2i", 0.3137, 0.3655, 0.9313], ["C", "2i", 0.323, 0.5251, 0.7641], ["C", "2i", 0.3323, 0.2271, 0.9869], ["C", "2i", 0.3458, 0.3855, 0.8139], ["C", "2i", 0.3453, 0.5528, 0.6456], ["Cl", "2i", 0.0283, 0.3134, 0.5934], ["Cl", "2i", 0.0947, 0.885, 0.1209], ["Cl", "2i", 0.3075, 0.9649, 0.3543]], "relaxed_in": "r²SCAN+rVV10", "starting_structure": "a measured one from the Crystallography Open Database"}, "ground_state": {"method": "r²SCAN+rVV10", "program": "dft", "energy_above_hull_meV_per_atom": 152, "magnetic_order": "none"}, "notes_on_the_results": {"notes": ["Electrons, whose edge lies at the zone-boundary point k = (0, 0.5, 0.5): 5.44 mₑ at 2° from a, 77 at 3° from the normal to the ac plane and 720 normal to the ab plane, with a harmonic mean of 15.1. Their density-of-states mass, with all bands and valleys, is 10.1 mₑ. At the edge's own wavevector, the next band lies 0.41 eV higher. Among the states within 0.1 eV of the edge, that vertical distance falls to about 0.11 eV.", "The valence band comes within 0.02 eV of its top at the zone-boundary point k = (0, 0.5, 0.5) too.", "Holes, whose edge lies at the zone-boundary point k = (0, 0.5, 0): 12.1 mₑ at 2° from a, 180 at 10° from the normal to the ac plane and 890 at 11° from the normal to the ab plane, with a harmonic mean of 33.7. Their band comes within 0.02 eV of that edge at the zone-boundary point k = (0, 0.5, 0.5), where the gap counts as direct. Their density-of-states mass, with all bands and valleys, is 12.3 mₑ. At the edge's own wavevector, the next band lies 0.17 eV lower. Among the states within 0.1 eV of the edge, that vertical distance falls to about 0.15 eV.", "The remaining notes are on the crystal's structure and ground state.", "In our tests on crystals of molecules, so narrow a gap in r²SCAN+rVV10 was typically 25 to 40% narrower than HSE06's, which may itself be too narrow."], "on_the_method": {"known_error": "We have no test on crystals of molecules or on bands as narrow as its electrons' and holes', whose masses depend strongly on the functional, and whose real carriers often hop as small polarons."}}, "run_times": {"this_property": ["r²SCAN+rVV10 single point with band energies, 5 runs (64 atoms, 18 k-points): from 28 s (bands at 50 k-points) to 78 s (bands at 320 k-points) on 16 vCPUs, summing to 4.8 min.", "BoltzTraP2, band interpolation and Boltzmann transport (64 atoms, 4 bands, 245 irreducible k-points): 2 s on 4 vCPUs (AMD EPYC).", "Together these used 77 vCPU-minutes."]}}